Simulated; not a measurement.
{"material": "amorphous SiO₂/largely crystalline HfO₂ with an oxide layer of 50% Lu and 50% Tl", "family": "dipole layers between amorphous silica and largely crystalline hafnia", "design": {"dopant": "Tl", "codopant": "Lu", "share": 50}, "added_cations_1e14_per_cm2": {"Lu": 3.63, "Tl": 3.63}, "method": "Learned potentials made this structure. NEP89 quenched the two films, and PET-MAD relaxed them, and then, with every mass set to 25 u, melted the middle of the stack at 5000 K, held it at 3200 K for 4.5 ps, cooled it to 1400 K in 9 ps and then to 100 K, and relaxed it. r²SCAN at 500 eV (PAW, Γ point, dipole correction) then relaxed it for up to 12 steps, towards 0.12 eV/Å. Atoms tagged 0 stayed where the potentials put them, and those tagged 2 moved as one body. The undoped stacks' and crystalline oxides' values were calculated beforehand in the DFT code, with the same PAW files. A threshold shift is the vacuum step of a blank, which is the same stack with a layer of HfO₂, less this stack's.", "check_against_measurements": "This method missed its check: for six elements, differences between mean shifts were 0.32 V off, where 0.25 was allowed and predicting no change gives 0.44. That supports a large change's direction, and not its size. The other quantities are unchecked. No measured shift was compared for Lu. No measured shift was compared for Tl.", "limits": "There is no silicon channel, gate metal or fixed charge, and the layer was put at the interface by hand. The potentials have no explicit long-range electrostatics. PET-MAD's energies favour large dipoles more than r²SCAN's do, so it probably exaggerates differences between layers. The slab's free faces can set its gap. The melt's height is fixed by an assumed volume for each oxide, which the added thickness mostly repeats.", "note": "This is one small glass. Its step scatters from glass to glass by 0.6 to 1.2 V, depending on the layer, so only the mean of many is a prediction. A state's shares are as the DFT code divides it among the atoms, and another division would give other shares.", "zero_of_the_shifts": "The blank only adds HfO₂ to HfO₂, which should shift nothing, yet its vacuum step lies 0.26 ± 0.05 V from that of the stack with no layer, for an unknown cause. So the zero of these shifts is unsure by about that much, and those from the blank were mostly more negative than the measured ones.", "threshold_shift_of_all_cells_V": {"mean": -0.734, "standard_error": 0.084, "cells": 125, "mean_from_the_stack_with_no_layer": -0.454}, "r2SCAN": {"vacuum_step_hafnia_less_silica_eV": -1.286, "slab_gap_eV": 3.919, "highest_filled_state_shares": {"Si": 0.02, "O": 0.69, "Hf": 0.01, "Lu": 0.06, "Tl": 0.22}, "lowest_empty_state_shares": {"Si": 0.0, "O": 0.44, "Hf": 0.53, "Lu": 0.0, "Tl": 0.02}, "threshold_shift_V": 0.045, "largest_force_left_eV_per_angstrom": 0.085, "dopants": {"Lu": {"effective_coordination_number": 4.49, "oxygen_bond_angstrom": 2.181, "share_of_its_oxygens_on_Si": 0.47, "share_of_its_oxygens_on_Hf": 0.59}, "Tl": {"effective_coordination_number": 4.47, "oxygen_bond_angstrom": 2.709, "share_of_its_oxygens_on_Si": 0.75, "share_of_its_oxygens_on_Hf": 0.31}}, "Si_O_Si_bridges": 42, "oxygens_on_one_Si": 12, "O_O_bonds": 0}, "structure_from_the_learned_potentials": {"cell_angstrom": [10.5, 10.5, 29.0], "elements": "Si Si O O O O Si Si O Si Si Si O O Si O O O O O Si Si Si O Si Si O O Si Si O Si O O O O O Si Si O O O O O O O O O O O Si O Si O O O Si O O O Si O O O O O O O O Si Si O O O O O Hf Hf Hf O O O Hf O O O O O Hf O Hf O Hf O O O O Hf O O Hf O Hf Hf Hf O O Hf Hf O Hf O O O O O Hf O O O O O Hf Hf Hf O Hf O Hf O O O O O O Hf O O O O O Hf O Hf Lu Tl Lu Lu Tl O Tl O O O Tl Lu O O O O", "tags": "1110111010001000001010101001111100010000111001100100101001011110011001011121111112121222212121211222122211121122221211122121211222111122222211211111111111111111", "positions_angstrom": [[10.468, 0.13, 10.995], [8.164, 1.006, 9.14], [1.932, 5.759, 9.584], [2.651, 1.291, 7.201], [7.074, 9.843, 12.387], [5.34, 4.49, 18.234], [5.558, 2.698, 14.464], [8.625, 1.405, 6.092], [8.203, 7.536, 12.953], [2.862, 2.906, 7.132], [1.826, 6.92, 8.484], [10.411, 3.842, 6.042], [1.521, 10.434, 10.522], [6.499, 3.457, 7.365], [7.624, 4.631, 7.409], [4.256, 3.054, 6.21], [7.015, 5.874, 6.585], [8.949, 10.359, 5.669], [5.275, 7.226, 12.048], [7.37, 8.236, 5.543], [8.159, 4.164, 15.364], [3.783, 0.12, 7.239], [2.612, 4.325, 9.946], [3.461, 9.398, 6.208], [8.131, 8.714, 11.814], [7.291, 8.768, 8.75], [8.755, 1.414, 7.735], [8.534, 7.823, 15.684], [0.26, 3.165, 11.618], [7.952, 3.914, 10.282], [8.778, 5.45, 14.551], [5.996, 10.147, 13.608], [2.096, 7.242, 5.338], [6.136, 8.044, 7.86], [7.091, 1.838, 5.606], [2.973, 7.542, 13.368], [9.135, 4.276, 6.955], [0.604, 6.722, 5.826], [6.324, 7.329, 6.396], [3.176, 3.6, 8.59], [10.496, 1.52, 11.847], [9.657, 9.423, 11.799], [7.58, 2.32, 9.883], [7.843, 4.937, 8.973], [9.776, 2.42, 5.46], [7.684, 8.25, 10.289], [3.475, 8.78, 10.974], [1.421, 3.504, 6.625], [3.222, 7.095, 7.661], [9.458, 3.833, 10.888], [3.409, 7.758, 6.183], [8.639, 8.682, 7.79], [7.971, 6.904, 14.464], [4.869, 7.239, 5.674], [5.868, 1.26, 13.724], [10.0, 7.893, 5.561], [8.78, 8.806, 6.142], [1.575, 8.369, 9.137], [7.026, 10.352, 8.997], [6.865, 4.316, 11.362], [4.058, 8.183, 12.373], [6.496, 9.535, 14.987], [1.486, 3.315, 10.546], [5.224, 0.85, 7.014], [3.758, 9.966, 8.7], [0.66, 3.7, 13.056], [4.53, 9.555, 13.22], [0.204, 5.249, 5.205], [0.657, 6.54, 7.443], [2.61, 9.424, 9.808], [5.748, 2.313, 6.493], [9.485, 0.372, 9.772], [0.303, 4.293, 17.632], [8.82, 10.31, 16.765], [7.908, 2.626, 23.79], [9.179, 2.375, 18.719], [10.202, 0.742, 19.701], [4.307, 4.998, 19.866], [5.452, 8.005, 19.358], [3.845, 9.516, 19.084], [1.258, 9.71, 20.134], [2.658, 6.131, 23.783], [0.427, 4.482, 19.577], [10.349, 2.629, 23.732], [9.052, 5.474, 19.605], [7.91, 6.125, 23.785], [2.651, 9.63, 23.787], [10.303, 7.882, 21.776], [9.054, 7.878, 23.362], [6.413, 6.422, 14.722], [6.467, 9.626, 22.262], [3.71, 6.852, 19.497], [9.055, 0.875, 23.364], [2.069, 8.606, 17.344], [7.58, 4.373, 21.973], [7.471, 4.685, 16.777], [6.171, 6.13, 20.129], [3.801, 0.878, 23.362], [5.053, 0.876, 21.778], [7.582, 0.874, 21.976], [5.62, 5.832, 16.502], [5.054, 7.876, 21.776], [3.801, 7.879, 23.359], [3.804, 4.378, 23.364], [2.755, 0.182, 17.674], [3.854, 1.71, 18.496], [6.19, 0.18, 17.859], [1.218, 6.131, 22.256], [7.154, 9.304, 16.854], [1.264, 6.212, 20.182], [6.468, 6.125, 22.261], [7.581, 7.878, 21.974], [5.053, 4.377, 21.779], [10.305, 0.878, 21.777], [1.967, 2.394, 16.511], [10.35, 6.13, 23.73], [1.961, 8.02, 19.29], [0.854, 9.361, 14.934], [6.357, 2.563, 20.071], [2.331, 7.882, 21.968], [2.332, 0.881, 21.971], [4.964, 2.606, 15.95], [6.466, 2.624, 22.262], [9.003, 7.706, 19.799], [1.215, 9.631, 22.257], [2.75, 4.233, 18.935], [5.388, 0.838, 19.514], [10.345, 9.631, 23.732], [1.218, 2.63, 22.259], [2.656, 2.63, 23.788], [3.831, 5.171, 16.149], [6.24, 9.622, 20.248], [0.882, 2.573, 20.174], [3.461, 10.471, 15.934], [5.092, 9.626, 23.73], [9.054, 4.375, 23.36], [5.098, 2.626, 23.736], [5.1, 6.13, 23.736], [7.903, 9.627, 23.795], [2.332, 4.38, 21.973], [0.687, 0.575, 17.88], [10.479, 2.477, 17.075], [10.304, 4.376, 21.774], [3.56, 3.413, 17.179], [5.266, 5.181, 12.294], [1.092, 5.579, 14.391], [2.742, 8.692, 15.155], [7.57, 4.052, 18.944], [2.406, 1.763, 13.874], [3.855, 4.518, 10.92], [4.961, 2.062, 10.953], [9.278, 3.026, 15.612], [10.496, 7.763, 18.55], [5.387, 7.624, 17.283], [9.261, 0.541, 14.219], [10.315, 8.86, 16.64], [7.495, 7.981, 18.538], [6.987, 3.5, 14.472], [9.034, 9.714, 19.923], [4.579, 3.51, 13.482]]}, "structure_after_r2SCAN": {"cell_angstrom": [10.5, 10.5, 29.0], "elements": "Si Si O O O O Si Si O Si Si Si O O Si O O O O O Si Si Si O Si Si O O Si Si O Si O O O O O Si Si O O O O O O O O O O O Si O Si O O O Si O O O Si O O O O O O O O Si Si O O O O O Hf Hf Hf O O O Hf O O O O O Hf O Hf O Hf O O O O Hf O O Hf O Hf Hf Hf O O Hf Hf O Hf O O O O O Hf O O O O O Hf Hf Hf O Hf O Hf O O O O O O Hf O O O O O Hf O Hf Lu Tl Lu Lu Tl O Tl O O O Tl Lu O O O O", "tags": "1110111010001000001010101001111100010000111001100100101001011110011001011121111112121222212121211222122211121122221211122121211222111122222211211111111111111111", "positions_angstrom": [[10.527, 0.176, 10.92], [8.156, 1.013, 9.138], [1.936, 5.774, 9.589], [2.651, 1.291, 7.201], [7.289, 9.818, 12.232], [5.745, 4.521, 17.962], [5.87, 2.619, 14.277], [8.625, 1.405, 6.092], [8.425, 7.452, 12.723], [2.862, 2.906, 7.132], [1.826, 6.92, 8.484], [10.411, 3.842, 6.042], [1.562, 10.536, 10.406], [6.499, 3.457, 7.365], [7.624, 4.631, 7.409], [4.256, 3.054, 6.21], [7.015, 5.874, 6.585], [8.949, 10.359, 5.669], [5.527, 7.276, 11.47], [7.37, 8.236, 5.543], [8.484, 4.01, 15.034], [3.783, 0.12, 7.239], [2.55, 4.307, 9.929], [3.461, 9.398, 6.208], [8.33, 8.683, 11.666], [7.291, 8.768, 8.75], [8.755, 1.414, 7.735], [8.705, 7.534, 15.436], [0.238, 3.191, 11.545], [7.898, 3.935, 10.295], [9.022, 5.286, 14.154], [6.231, 10.082, 13.455], [2.096, 7.242, 5.338], [6.136, 8.044, 7.86], [7.091, 1.838, 5.606], [3.602, 7.127, 13.195], [9.135, 4.276, 6.955], [0.604, 6.722, 5.826], [6.324, 7.329, 6.396], [3.176, 3.6, 8.59], [10.493, 1.552, 11.789], [9.847, 9.387, 11.702], [7.591, 2.335, 9.875], [7.843, 4.937, 8.973], [9.776, 2.42, 5.46], [7.839, 8.213, 10.19], [3.39, 8.823, 11.033], [1.421, 3.504, 6.625], [3.222, 7.095, 7.661], [9.37, 3.886, 10.987], [3.409, 7.758, 6.183], [8.639, 8.682, 7.79], [8.177, 6.704, 14.142], [4.869, 7.239, 5.674], [5.958, 1.164, 13.53], [10.0, 7.893, 5.561], [8.78, 8.806, 6.142], [1.58, 8.37, 9.142], [7.026, 10.352, 8.997], [6.721, 4.313, 11.29], [4.348, 8.095, 12.115], [6.842, 9.524, 14.811], [1.338, 3.316, 10.351], [5.224, 0.85, 7.014], [3.758, 9.966, 8.7], [0.838, 3.729, 12.91], [4.8, 9.357, 13.125], [0.204, 5.249, 5.205], [0.657, 6.54, 7.443], [2.611, 9.443, 9.788], [5.748, 2.313, 6.493], [9.473, 0.374, 9.757], [0.683, 4.431, 17.361], [9.374, 9.896, 16.563], [8.306, 2.655, 23.508], [9.588, 2.442, 18.423], [10.613, 0.8, 19.387], [4.697, 4.99, 19.595], [5.835, 7.996, 19.122], [4.267, 9.468, 18.802], [1.685, 9.737, 19.815], [3.056, 6.16, 23.501], [0.76, 4.518, 19.322], [10.747, 2.658, 23.45], [9.416, 5.492, 19.344], [8.308, 6.154, 23.502], [3.049, 9.659, 23.505], [10.701, 7.91, 21.494], [9.452, 7.907, 23.08], [6.605, 6.24, 14.334], [6.865, 9.655, 21.98], [4.096, 6.834, 19.22], [9.453, 0.904, 23.082], [2.465, 8.499, 17.079], [7.978, 4.402, 21.691], [7.82, 4.601, 16.425], [6.552, 6.127, 19.869], [4.199, 0.906, 23.08], [5.451, 0.905, 21.496], [7.98, 0.902, 21.694], [5.977, 5.804, 16.247], [5.452, 7.904, 21.493], [4.199, 7.908, 23.077], [4.202, 4.407, 23.082], [3.122, 0.088, 17.454], [4.228, 1.653, 18.167], [6.703, 0.192, 17.591], [1.616, 6.16, 21.974], [7.557, 9.197, 16.645], [1.67, 6.199, 19.915], [6.866, 6.154, 21.979], [7.979, 7.906, 21.692], [5.451, 4.405, 21.497], [10.703, 0.906, 21.494], [2.337, 2.657, 16.014], [10.748, 6.159, 23.447], [2.346, 7.992, 19.032], [1.256, 8.924, 14.6], [6.744, 2.581, 19.773], [2.729, 7.91, 21.686], [2.731, 0.909, 21.689], [5.436, 2.604, 15.819], [6.865, 2.652, 21.98], [9.398, 7.771, 19.583], [1.613, 9.659, 21.975], [3.171, 4.184, 18.667], [5.805, 0.848, 19.192], [10.743, 9.659, 23.45], [1.616, 2.658, 21.977], [3.054, 2.659, 23.506], [4.18, 5.218, 15.927], [6.614, 9.642, 19.977], [1.257, 2.612, 19.905], [3.71, 10.445, 15.667], [5.49, 9.655, 23.448], [9.453, 4.403, 23.078], [5.496, 2.655, 23.454], [5.498, 6.159, 23.453], [8.301, 9.655, 23.513], [2.73, 4.408, 21.691], [1.182, 0.8, 17.621], [10.95, 2.613, 16.783], [10.702, 4.404, 21.492], [3.935, 3.417, 16.894], [5.178, 5.321, 12.294], [1.344, 5.52, 14.216], [3.21, 8.548, 14.926], [7.953, 4.064, 18.636], [2.683, 1.8, 13.55], [3.699, 4.46, 11.019], [4.996, 2.156, 10.85], [9.675, 2.963, 15.336], [10.883, 7.73, 18.324], [5.815, 7.622, 16.996], [9.595, 0.386, 14.161], [10.666, 8.311, 16.226], [7.858, 7.966, 18.354], [7.384, 3.218, 14.169], [9.456, 9.755, 19.685], [4.827, 3.478, 13.416]]}, "run_times": ["melt and quench of 2 cells with the learned potential PET-MAD, 64 runs (160 atoms): 1,968 to 5,215 s each on 4 vCPUs (AMD EPYC, Intel Xeon).", "r²SCAN relaxation, 125 runs (160 atoms): 128 to 1,288 s each on 16 vCPUs (AMD EPYC, Intel Xeon).", "HSE06 single point, 4 runs (160 atoms): 514 to 918 s each on 16 vCPUs (AMD EPYC, Intel Xeon)."]}